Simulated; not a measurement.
{"material": "amorphous Ti₅₂Nb₄₈ oxide", "family": "optical oxide films and glasses", "design": {"base": "Ti", "second": "Nb", "second_percent": 48, "third": null, "third_percent": 0, "fourth": null, "fourth_percent": 0}, "nominal_atomic_percent": {"Nb": 14.81, "O": 69.14, "Ti": 16.05}, "method": "One cell of this glass, which learned potentials quenched from the melt and DFT then relaxed. One cell's values scatter about the glass's. Springs kept the hot anions from pairing. So fast a quench leaves more disorder than a real glass has, and the composition may really crystallise or unmix. VASP then calculated the cells in r²SCAN+rVV10 at one k-point, without spin. A cell counts as relaxed if no force is over 0.15 eV/Å. A learned potential proposes how the ions follow a strain or a field, and directions in which it slides are pinned. That can leave one cell's modulus a fifth too high. The moduli are Voigt's averages, an upper bound. Neighbours are counted within 1.32 times the cation's usual distance to its three nearest anions, and their means are over the cations. The mean bond length averages each kind of bond's median. The formation energy is from the elements' crystals and molecules, whose runs had their own cutoff and k-meshes, with no correction. The electrons' responses are plain r²SCAN's. The spectrum is of independent electrons on a finer mesh, with the empty bands raised by HSE06's shift. Tauc's line is fitted where α is 30,000 to 200,000 per cm, and no gap is given where it ends well below the cells' lowest transitions. The index is at 633 nm, from ε∞ in a finite field, with that spectrum's dispersion.", "check_against_measurements": {"summary": "Against measurements on dense films and bulk glasses of oxides and oxynitrides, this method's mean error, and its root-mean-square error in a change, were: density 1% low and 5% (45 cases); Young's modulus 18% low and 21% (29 cases); index 1% high and 3% (34 cases); dielectric constant κ 3% low and 37% (76 cases); Tauc gap 13% low and 23% (31 cases, and 1 with no value). Over amorphous materials of all sorts, they were 1% high and 2% for 50 bond lengths, and 1% high and 13% for 53 coordination numbers. No formation energy or thermal conductivity was compared.", "properties": {"density": {"bar": "met", "least_change_taken_as_resolved": "12%"}, "Young's modulus": {"bar": "missed, with an error in a change of 21% (23% among films), against a bar of 11% and 64% for predicting no change", "least_change_taken_as_resolved": "26%"}, "refractive index": {"bar": "missed, with an error in a change of 4.1% among films, against a bar of 3.5% and 19% for predicting no change", "least_change_taken_as_resolved": "7%"}, "dielectric constant κ": {"bar": "missed, with an error in a change of 37% (45% among films), against a bar of 15% and 90% for predicting no change", "least_change_taken_as_resolved": "57%"}, "Tauc gap": {"bar": "missed, with an error in a change of 23%, against a bar of 9% and 39% for predicting no change", "least_change_taken_as_resolved": "26%"}, "mean bond length": {"bar": "missed, with an error in a change of 2.7% among films, against a bar of 2% and 22% for predicting no change", "least_change_taken_as_resolved": "4%"}, "mean coordination number": {"bar": "missed, with an error in a change of 13% (15% among films), against a bar of 10% and 69% for predicting no change", "least_change_taken_as_resolved": "17%"}}}, "atoms_in_the_cell": {"Nb": 14, "O": 67, "Ti": 16}, "density_g_per_cm3": 4.157, "youngs_modulus_gpa": 90.692, "mean_coordination": 5.6, "mean_bond_length_angstrom": 1.926, "formation_energy_ev_per_atom": -3.051, "bulk_modulus_gpa": 67.392, "shear_modulus_gpa": 35.546, "failures": [], "structure_from_the_learned_potential": {"cubic_cell_side_angstrom": 10.807, "positions_angstrom": {"Nb": [[1.235, 8.445, 0.847], [10.4, 3.905, 4.122], [8.53, 6.94, 4.863], [5.306, 1.067, 5.774], [0.5, 0.635, 1.762], [1.851, 9.13, 7.28], [9.551, 1.88, 8.015], [2.636, 3.689, 5.345], [6.861, 4.161, 6.811], [2.024, 3.157, 9.445], [8.034, 1.398, 0.185], [9.47, 9.342, 6.667], [6.696, 5.085, 2.091], [5.187, 5.067, 9.417]], "O": [[5.899, 8.679, 8.8], [10.018, 1.289, 0.647], [4.191, 0.448, 1.462], [8.084, 5.878, 3.122], [5.046, 10.024, 5.179], [1.744, 5.257, 9.242], [5.319, 1.371, 3.717], [4.099, 6.449, 8.784], [9.318, 7.468, 6.54], [3.044, 5.463, 5.742], [5.557, 8.139, 0.592], [10.186, 5.703, 10.698], [1.613, 8.784, 3.226], [8.896, 2.944, 9.914], [6.891, 9.512, 2.696], [9.745, 5.464, 8.365], [4.084, 3.634, 9.679], [7.089, 4.88, 8.875], [7.797, 1.316, 2.038], [10.022, 0.727, 6.564], [0.413, 2.401, 8.705], [10.781, 0.33, 3.669], [0.892, 2.57, 5.32], [6.434, 2.78, 5.598], [5.135, 4.507, 7.387], [1.626, 3.66, 0.367], [3.583, 3.32, 3.729], [2.853, 1.538, 9.86], [5.496, 6.261, 2.877], [8.582, 3.197, 7.225], [8.435, 7.598, 1.069], [1.949, 0.177, 6.791], [5.842, 0.72, 7.561], [10.404, 9.498, 1.816], [4.98, 10.637, 9.919], [7.372, 5.503, 5.779], [7.255, 0.504, 4.982], [3.118, 5.637, 1.834], [2.362, 3.836, 7.431], [3.803, 2.135, 5.958], [0.49, 8.021, 10.047], [1.434, 7.032, 7.557], [7.498, 10.294, 10.705], [8.962, 2.627, 4.184], [6.827, 7.75, 4.907], [2.691, 0.307, 4.138], [8.058, 4.982, 0.723], [9.915, 7.344, 3.534], [0.006, 9.34, 7.972], [6.321, 2.06, 10.642], [8.385, 0.755, 8.939], [1.641, 10.415, 0.733], [5.517, 5.466, 0.42], [7.797, 9.67, 7.364], [9.847, 5.247, 5.149], [6.549, 3.487, 2.903], [8.821, 9.201, 4.725], [10.152, 4.471, 2.384], [1.49, 4.42, 3.793], [0.561, 6.897, 1.631], [3.006, 9.143, 8.695], [2.903, 8.484, 5.839], [0.434, 9.478, 5.475], [4.151, 8.399, 3.025], [3.943, 2.866, 1.403], [3.081, 8.063, 0.444], [1.681, 1.978, 2.346]], "Ti": [[0.906, 0.655, 5.36], [4.445, 8.929, 9.89], [4.306, 7.107, 1.773], [6.785, 9.522, 4.466], [7.201, 8.84, 1.058], [10.618, 9.087, 3.612], [3.712, 1.495, 2.876], [2.491, 4.004, 2.076], [8.786, 4.739, 9.805], [3.144, 9.269, 4.217], [4.425, 1.597, 0.075], [6.653, 10.341, 8.738], [9.643, 6.18, 1.702], [2.754, 5.728, 7.581], [0.303, 6.351, 9.124], [7.339, 1.956, 3.723]]}}, "structure_relaxed_by_dft": {"cubic_cell_side_angstrom": 10.783, "positions_angstrom": {"Nb": [[1.241, 8.431, 0.854], [10.372, 3.865, 4.12], [8.528, 6.917, 4.869], [5.278, 1.07, 5.776], [0.501, 0.635, 1.767], [1.828, 9.12, 7.266], [9.526, 1.883, 7.981], [2.648, 3.713, 5.321], [6.823, 4.162, 6.8], [2.019, 3.163, 9.415], [8.027, 1.392, 0.177], [9.431, 9.34, 6.641], [6.687, 5.065, 2.101], [5.171, 5.091, 9.4]], "O": [[5.912, 8.636, 8.788], [10.001, 1.281, 0.641], [4.196, 0.442, 1.468], [8.062, 5.859, 3.132], [5.018, 9.997, 5.174], [1.747, 5.255, 9.223], [5.308, 1.357, 3.715], [4.083, 6.489, 8.778], [9.296, 7.445, 6.545], [3.06, 5.493, 5.708], [5.558, 8.119, 0.602], [10.164, 5.68, 10.673], [1.621, 8.762, 3.199], [8.885, 2.922, 9.882], [6.884, 9.48, 2.697], [9.721, 5.453, 8.334], [4.069, 3.657, 9.637], [7.059, 4.842, 8.851], [7.776, 1.292, 2.033], [9.993, 0.722, 6.525], [0.412, 2.405, 8.664], [10.756, 0.318, 3.67], [0.899, 2.575, 5.312], [6.407, 2.76, 5.604], [5.093, 4.553, 7.358], [1.602, 3.645, 0.36], [3.594, 3.336, 3.692], [2.858, 1.542, 9.823], [5.478, 6.239, 2.891], [8.557, 3.202, 7.202], [8.421, 7.555, 1.082], [1.953, 0.194, 6.78], [5.808, 0.716, 7.558], [10.38, 9.476, 1.811], [4.968, 10.586, 9.898], [7.366, 5.482, 5.757], [7.234, 0.482, 4.986], [3.097, 5.633, 1.828], [2.338, 3.862, 7.382], [3.781, 2.153, 5.937], [0.495, 8.013, 10.023], [1.428, 7.026, 7.537], [7.508, 10.264, 10.683], [8.946, 2.599, 4.183], [6.812, 7.722, 4.908], [2.683, 0.303, 4.127], [8.019, 4.939, 0.715], [9.913, 7.308, 3.533], [10.776, 9.342, 7.956], [6.309, 2.051, 10.601], [8.345, 0.756, 8.902], [1.655, 10.4, 0.743], [5.489, 5.484, 0.428], [7.757, 9.653, 7.323], [9.833, 5.213, 5.143], [6.534, 3.465, 2.915], [8.814, 9.168, 4.711], [10.128, 4.449, 2.38], [1.491, 4.42, 3.786], [0.575, 6.877, 1.624], [2.993, 9.125, 8.678], [2.895, 8.463, 5.83], [0.443, 9.447, 5.471], [4.168, 8.392, 3.019], [3.925, 2.853, 1.382], [3.084, 8.037, 0.447], [1.668, 1.994, 2.362]], "Ti": [[0.903, 0.669, 5.354], [4.438, 8.872, 9.855], [4.306, 7.075, 1.771], [6.747, 9.486, 4.47], [7.193, 8.814, 1.061], [10.611, 9.053, 3.609], [3.701, 1.501, 2.871], [2.46, 4.003, 2.077], [8.777, 4.724, 9.779], [3.153, 9.243, 4.211], [4.422, 1.587, 0.074], [6.633, 10.322, 8.733], [9.633, 6.156, 1.707], [2.767, 5.741, 7.547], [0.304, 6.346, 9.1], [7.313, 1.926, 3.71]]}}, "run_times": ["melt and quench on the learned potential PET-MAD-S 1.6 (with VASP's single points, to correct its pressure), 6 runs (97 to 104 atoms): 4,145 to 9,961 s each on 4 vCPUs (AMD EPYC, Intel Xeon).", "r²SCAN+rVV10 relaxation in VASP, 6 runs (97 to 104 atoms): 316 to 1,479 s each on 16 vCPUs (AMD EPYC, Intel Xeon).", "r²SCAN response to a field in VASP, 4 runs (97 to 104 atoms): 2,113 to 3,486 s each on 16 vCPUs (AMD EPYC).", "r²SCAN+rVV10 force constants in VASP, 4 runs (97 to 104 atoms): 808 to 1,146 s each on 16 vCPUs (AMD EPYC, Intel Xeon).", "r²SCAN+rVV10 elastic constants in VASP, 6 runs (97 to 104 atoms): 879 to 1,743 s each on 16 vCPUs (AMD EPYC, Intel Xeon).", "HSE06 levels in VASP, 4 runs (97 to 104 atoms): 226 to 366 s each on 16 vCPUs (AMD EPYC).", "r²SCAN optical spectrum in VASP, 4 runs (97 to 104 atoms): 661 to 933 s each on 16 vCPUs (AMD EPYC)."]}